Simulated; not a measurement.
{"formula": "Ni21Sb2P6", "space_group": "Fm-3m", "property": "optical response and colour of a metal", "method": {"name": "r²SCAN", "program": "dft", "known_error": "In our tests on 21 metals, its reflectance near 633 nm missed the measured one by 4 percentage points in the median, but by 19 to 28 in copper, TiN and AuAl₂, and in an earlier test by 38 in VN."}, "notes": ["The spectrum is that of independent particles, without local fields or spin–orbit coupling. The free electrons' damping isn't calculated, but taken as 0.1 eV. The transitions between bands are smeared by 0.1 eV, and their lifetimes, which would smooth peaks and dips, are left out.", "A reflectance is a flat surface's at normal incidence, and the colour is that of its mirror reflection in daylight. They and ε are means over polarisations. The film is free-standing and has that mean ε, and the sunlight is AM1.5G. The sphere is far smaller than the wavelength, and a value for a range is a mean over photon energy.", "The lowest plasmon is taken as the first energy at which ε₁ rises through zero with an ε₂ under 2, or under 5 if that zero is sharp. The strongest peak of energy loss can lie far higher. Over 8 eV ε₁ often grazes zero, so the plasmon can be many eV wide, and another zero could have counted. Its energy hasn't been tested against measurement."], "values": {"unscreened_plasma_energy_of_free_electrons_eV": 1.56, "lowest_plasmon_eV": 20.48, "interband_onset_eV": null, "reflectance_percent": {"450 nm": 49, "550 nm": 50, "633 nm": 47, "650 nm": 47}, "permittivity_at_633_nm": {"ε1": 3.7, "ε2": 16}, "interband_ε2": {"0.5 eV": 95, "0.75 eV": 55, "1 eV": 49, "1.25 eV": 29, "1.5 eV": 22, "2 eV": 17, "3 eV": 14, "5 eV": 6.8}, "colour_CIELAB": {"L*": 76, "a*": -2, "b*": 1, "C*": 2}, "sunlight_absorbed_by_an_opaque_piece_percent": 44, "daylight_through_a_10_nm_film_percent": 25, "absorption_of_a_small_sphere_in_water_um2_per_um3": {"400 to 700 nm": 15, "700 to 1350 nm": 5.6}, "mean_interband_ε2_from_800_to_2500_nm": 46}, "structure": {"cell": {"a": 11.018}, "sites": [["Ni", "4a", 0, 0, 0], ["Ni", "32f", 0.3825, 0.3825, 0.3825], ["Ni", "48h", 0, 0.1739, 0.1739], ["Sb", "8c", 0.25, 0.25, 0.25], ["P", "24e", 0.2623, 0, 0]], "relaxed_in": "r²SCAN", "starting_structure": "a calculated one from the Alexandria database"}, "ground_state": {"method": "r²SCAN", "program": "dft", "energy_above_hull_meV_per_atom": 20, "magnetic_order": "none"}, "notes_on_the_results": {"notes": ["The mean ε₁ first rises through zero at 0.78 eV, but with an ε₂ of 52 that is too damped to count as a plasmon. The lowest zero that is sharp, or has little loss, is the plasmon at 20.48 eV.", "The mean ε₂ of the transitions between bands is already over 1 at 0.3 eV, the lowest energy that is looked at, so no onset is given. A clear window, in which it stays under 1 just above the plasmon, is looked for only where the plasmon lies under 5 eV.", "The absorption of a small sphere of it in water has no strong, clear peak between 0.5 and 5 eV, but rises to 60 μm² per μm³ by 5 eV. The sphere's plasmon needs ε₁ near −3.5 and a small ε₂."]}, "run_times": {"this_property": ["r²SCAN single point with independent-particle optics (29 atoms, 6×6×6 k-mesh, 433 bands, k·p interpolation between the k-points): 4.7 min on 4 vCPUs (Intel Xeon)."]}}